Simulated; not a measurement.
{"series": "On surfaces of ZrF₄, SOCl₂ hands one Cl to a metal atom, and leaves with one of the surface's halogen atoms", "what_changes": "the face or the site", "about": "These values are gathered from the members' own records, and the series may have further members that aren't given here. A pair of members is compared in the methods that have both. The methods disagree on it if two put it in opposite orders, each by more than any stated margin, and it's otherwise too close to tell if one is within that margin. Signs are counted likewise. A percentage is null where the mean size is within the margin. Agreement between methods doesn't show that they're right.", "quantities": [{"quantity": "the barrier from the lowest earlier minimum on the surface to the saddle, in eV", "methods_and_checks": ["A model of a step in thermal atomic layer etching. Materials and reagents are varied systematically, so this pair needn't be a known or workable etch. A star marks what is bound to the surface. Each gas is the one written molecule, though some would condense or form dimers, as those of Al and Ga do strongly. Plane-wave PAW DFT on slabs in the DFT code, with no zero-point terms. A learned potential proposed the structures, r²SCAN+rVV10 converged them, and any other method is a single point on those. This sort missed our check against the temperatures at which chlorosilanes begin to exchange Cl for F on fluoride powders, which tests only an order. Over 14 cases, the path's highest point over the free reagent in r²SCAN+rVV10 put 16 of 22 like pairs (73%) in the measured order, where the mark was 75% and chance gives 50%. No other reagent or sort of surface was tested. Si(CH₃)₄, which doesn't react, lay above SiCl₄ on 5 of the 5 fluorides that have both values, where the mark was 5 of 6. No single step's measured barrier was found. RPBE has no dispersion term, so can put a state that dispersion binds, as it does a large adsorbed molecule, far too high. The methods' agreement is therefore also counted without it. A search with twice the effort and another seed led DFT to a highest saddle or a product over 0.1 eV lower in 8 of 28 repeated cases (by up to 1.19 eV), and to another sort of outcome in 3. On bare oxides alone, it found a lower one in 4 of 7. "], "members": [{"member": "β-ZrF₄(-111)", "note": "F* + SOCl₂ → Cl* + SOFCl. S goes to a terminal F that isn't bonded to that Zr atom. Its own record lists a doubt. It counts from the gas bound at another site.", "r²SCAN+rVV10": 1.42, "HSE06-D3(BJ)": 1.59, "rev-vdW-DF2": 1.31, "RPBE": 1.06, "ωB97M-V": 1.55}, {"member": "β-ZrF₄(100)", "note": "F* + SOCl₂ → Cl* + SOFCl. S goes to a terminal F of the same Zr atom. No path was converged up to one of its minima, so a higher saddle may lie there. In r²SCAN+rVV10 another proposed path, which the kept run didn't follow, has a saddle 0.4 eV lower. Its own record lists a doubt. ", "r²SCAN+rVV10": 1.21, "HSE06-D3(BJ)": 1.35, "rev-vdW-DF2": 1.0, "RPBE": 0.78, "ωB97M-V": 1.4}, {"member": "β-ZrF₄(100) with one added ZrF₄ unit", "note": "No reliable value was found."}], "agreement": {"margin": 0.03, "all methods but RPBE": {"on_each_member's_sign": {"agree": 2, "disagree": 0}, "on_each_pair's_order": {"agree": 1, "disagree": 0}}, "all methods": {"on_each_member's_sign": {"agree": 2, "disagree": 0}, "on_each_pair's_order": {"agree": 1, "disagree": 0}}, "HSE06-D3(BJ) against r²SCAN+rVV10": {"on_each_member's_sign": {"agree": 2, "disagree": 0}, "on_each_pair's_order": {"agree": 1, "disagree": 0}, "mean_difference": 0.155, "mean_absolute_difference_as_percent_of_the_mean_size": 11.8, "mean_absolute_difference_in_changes_between_members_as_percent_of_their_mean_size": 14.3}, "rev-vdW-DF2 against r²SCAN+rVV10": {"on_each_member's_sign": {"agree": 2, "disagree": 0}, "on_each_pair's_order": {"agree": 1, "disagree": 0}, "mean_difference": -0.16, "mean_absolute_difference_as_percent_of_the_mean_size": 12.2, "mean_absolute_difference_in_changes_between_members_as_percent_of_their_mean_size": 47.6}, "ωB97M-V against r²SCAN+rVV10": {"on_each_member's_sign": {"agree": 2, "disagree": 0}, "on_each_pair's_order": {"agree": 1, "disagree": 0}, "mean_difference": 0.16, "mean_absolute_difference_as_percent_of_the_mean_size": 12.2, "mean_absolute_difference_in_changes_between_members_as_percent_of_their_mean_size": 28.6}, "RPBE against r²SCAN+rVV10": {"on_each_member's_sign": {"agree": 2, "disagree": 0}, "on_each_pair's_order": {"agree": 1, "disagree": 0}, "mean_difference": -0.395, "mean_absolute_difference_as_percent_of_the_mean_size": 30.0, "mean_absolute_difference_in_changes_between_members_as_percent_of_their_mean_size": 33.3}}}, {"quantity": "the largest rise on the whole way from the reactants to the products, any desorption included, in eV", "methods_and_checks": ["A model of a step in thermal atomic layer etching. Materials and reagents are varied systematically, so this pair needn't be a known or workable etch. A star marks what is bound to the surface. Each gas is the one written molecule, though some would condense or form dimers, as those of Al and Ga do strongly. Plane-wave PAW DFT on slabs in the DFT code, with no zero-point terms. A learned potential proposed the structures, r²SCAN+rVV10 converged them, and any other method is a single point on those. This sort missed our check against the temperatures at which chlorosilanes begin to exchange Cl for F on fluoride powders, which tests only an order. Over 14 cases, the path's highest point over the free reagent in r²SCAN+rVV10 put 16 of 22 like pairs (73%) in the measured order, where the mark was 75% and chance gives 50%. No other reagent or sort of surface was tested. Si(CH₃)₄, which doesn't react, lay above SiCl₄ on 5 of the 5 fluorides that have both values, where the mark was 5 of 6. No single step's measured barrier was found. RPBE has no dispersion term, so can put a state that dispersion binds, as it does a large adsorbed molecule, far too high. The methods' agreement is therefore also counted without it. A search with twice the effort and another seed led DFT to a highest saddle or a product over 0.1 eV lower in 8 of 28 repeated cases (by up to 1.19 eV), and to another sort of outcome in 3. On bare oxides alone, it found a lower one in 4 of 7. "], "members": [{"member": "β-ZrF₄(-111)", "note": "F* + SOCl₂ → Cl* + SOFCl. S goes to a terminal F that isn't bonded to that Zr atom. A rearrangement probably hides the desorption's cost, so it may be far too low. Its own record lists a doubt. It counts from the gas bound at another site.", "r²SCAN+rVV10": 1.42, "HSE06-D3(BJ)": 1.59, "rev-vdW-DF2": 1.34, "RPBE": 1.57, "ωB97M-V": 1.55}, {"member": "β-ZrF₄(100)", "note": "F* + SOCl₂ → Cl* + SOFCl. S goes to a terminal F of the same Zr atom. No path was converged up to one of its minima, so a higher saddle may lie there. In r²SCAN+rVV10 another proposed path, which the kept run didn't follow, has a saddle 0.4 eV lower. Its own record lists a doubt. ", "r²SCAN+rVV10": 1.29, "HSE06-D3(BJ)": 1.35, "rev-vdW-DF2": 1.06, "RPBE": 1.11, "ωB97M-V": 1.4}, {"member": "β-ZrF₄(100) with one added ZrF₄ unit", "note": "No reliable value was found."}], "agreement": {"margin": 0.03, "all methods but RPBE": {"on_each_member's_sign": {"agree": 2, "disagree": 0}, "on_each_pair's_order": {"agree": 1, "disagree": 0}}, "all methods": {"on_each_member's_sign": {"agree": 2, "disagree": 0}, "on_each_pair's_order": {"agree": 1, "disagree": 0}}, "HSE06-D3(BJ) against r²SCAN+rVV10": {"on_each_member's_sign": {"agree": 2, "disagree": 0}, "on_each_pair's_order": {"agree": 1, "disagree": 0}, "mean_difference": 0.115, "mean_absolute_difference_as_percent_of_the_mean_size": 8.5, "mean_absolute_difference_in_changes_between_members_as_percent_of_their_mean_size": 84.6}, "rev-vdW-DF2 against r²SCAN+rVV10": {"on_each_member's_sign": {"agree": 2, "disagree": 0}, "on_each_pair's_order": {"agree": 1, "disagree": 0}, "mean_difference": -0.155, "mean_absolute_difference_as_percent_of_the_mean_size": 11.4, "mean_absolute_difference_in_changes_between_members_as_percent_of_their_mean_size": 115.4}, "ωB97M-V against r²SCAN+rVV10": {"on_each_member's_sign": {"agree": 2, "disagree": 0}, "on_each_pair's_order": {"agree": 1, "disagree": 0}, "mean_difference": 0.12, "mean_absolute_difference_as_percent_of_the_mean_size": 8.9, "mean_absolute_difference_in_changes_between_members_as_percent_of_their_mean_size": 15.4}, "RPBE against r²SCAN+rVV10": {"on_each_member's_sign": {"agree": 2, "disagree": 0}, "on_each_pair's_order": {"agree": 1, "disagree": 0}, "mean_difference": -0.015, "mean_absolute_difference_as_percent_of_the_mean_size": 12.2, "mean_absolute_difference_in_changes_between_members_as_percent_of_their_mean_size": 253.8}}}, {"quantity": "the saddle's energy from the gas, in eV", "methods_and_checks": ["A model of a step in thermal atomic layer etching. Materials and reagents are varied systematically, so this pair needn't be a known or workable etch. A star marks what is bound to the surface. Each gas is the one written molecule, though some would condense or form dimers, as those of Al and Ga do strongly. Plane-wave PAW DFT on slabs in the DFT code, with no zero-point terms. A learned potential proposed the structures, r²SCAN+rVV10 converged them, and any other method is a single point on those. This sort missed our check against the temperatures at which chlorosilanes begin to exchange Cl for F on fluoride powders, which tests only an order. Over 14 cases, the path's highest point over the free reagent in r²SCAN+rVV10 put 16 of 22 like pairs (73%) in the measured order, where the mark was 75% and chance gives 50%. No other reagent or sort of surface was tested. Si(CH₃)₄, which doesn't react, lay above SiCl₄ on 5 of the 5 fluorides that have both values, where the mark was 5 of 6. No single step's measured barrier was found. RPBE has no dispersion term, so can put a state that dispersion binds, as it does a large adsorbed molecule, far too high. The methods' agreement is therefore also counted without it. A search with twice the effort and another seed led DFT to a highest saddle or a product over 0.1 eV lower in 8 of 28 repeated cases (by up to 1.19 eV), and to another sort of outcome in 3. On bare oxides alone, it found a lower one in 4 of 7. "], "members": [{"member": "β-ZrF₄(-111)", "note": "F* + SOCl₂ → Cl* + SOFCl. S goes to a terminal F that isn't bonded to that Zr atom. Its own record lists a doubt.", "r²SCAN+rVV10": 0.7, "HSE06-D3(BJ)": 0.82, "rev-vdW-DF2": 0.81, "RPBE": 1.54, "ωB97M-V": 0.73}, {"member": "β-ZrF₄(100)", "note": "F* + SOCl₂ → Cl* + SOFCl. S goes to a terminal F of the same Zr atom. No path was converged up to one of its minima, so a higher saddle may lie there. In r²SCAN+rVV10 another proposed path, which the kept run didn't follow, has a saddle 0.4 eV lower. Its own record lists a doubt. ", "r²SCAN+rVV10": 0.12, "HSE06-D3(BJ)": 0.32, "rev-vdW-DF2": 0.23, "RPBE": 1.11, "ωB97M-V": 0.2}, {"member": "β-ZrF₄(100) with one added ZrF₄ unit", "note": "F* + SOCl₂ → Cl* + SOFCl. S goes to a terminal F of the same Zr atom. No path was converged up to one of its minima, so a higher saddle may lie there. Its starting surface lies 0.1 eV above its lowest form. Its own record lists a doubt.", "r²SCAN+rVV10": 0.27, "HSE06-D3(BJ)": 0.42, "rev-vdW-DF2": 0.36, "RPBE": 1.1, "ωB97M-V": 0.27}], "agreement": {"margin": 0.03, "all methods but RPBE": {"on_each_member's_sign": {"agree": 3, "disagree": 0}, "on_each_pair's_order": {"agree": 3, "disagree": 0}}, "all methods": {"on_each_member's_sign": {"agree": 3, "disagree": 0}, "on_each_pair's_order": {"agree": 2, "disagree": 0, "too_close_to_tell": 1}}, "HSE06-D3(BJ) against r²SCAN+rVV10": {"on_each_member's_sign": {"agree": 3, "disagree": 0}, "on_each_pair's_order": {"agree": 3, "disagree": 0}, "mean_difference": 0.157, "mean_absolute_difference_as_percent_of_the_mean_size": 43.1, "mean_absolute_difference_in_changes_between_members_as_percent_of_their_mean_size": 13.8}, "rev-vdW-DF2 against r²SCAN+rVV10": {"on_each_member's_sign": {"agree": 3, "disagree": 0}, "on_each_pair's_order": {"agree": 3, "disagree": 0}, "mean_difference": 0.103, "mean_absolute_difference_as_percent_of_the_mean_size": 28.4, "mean_absolute_difference_in_changes_between_members_as_percent_of_their_mean_size": 3.4}, "ωB97M-V against r²SCAN+rVV10": {"on_each_member's_sign": {"agree": 3, "disagree": 0}, "on_each_pair's_order": {"agree": 3, "disagree": 0}, "mean_difference": 0.0367, "mean_absolute_difference_as_percent_of_the_mean_size": 10.1, "mean_absolute_difference_in_changes_between_members_as_percent_of_their_mean_size": 13.8}, "RPBE against r²SCAN+rVV10": {"on_each_member's_sign": {"agree": 3, "disagree": 0}, "on_each_pair's_order": {"agree": 2, "disagree": 0, "too_close_to_tell": 1}, "mean_difference": 0.887, "mean_absolute_difference_as_percent_of_the_mean_size": 244.0, "mean_absolute_difference_in_changes_between_members_as_percent_of_their_mean_size": 27.6}}}, {"quantity": "the adsorption energy, in eV", "methods_and_checks": ["A model of a step in thermal atomic layer etching. Materials and reagents are varied systematically, so this pair needn't be a known or workable etch. A star marks what is bound to the surface. Each gas is the one written molecule, though some would condense or form dimers, as those of Al and Ga do strongly. Plane-wave PAW DFT on slabs in the DFT code, with no zero-point terms. A learned potential proposed the structures, r²SCAN+rVV10 converged them, and any other method is a single point on those. This sort missed our check against the temperatures at which chlorosilanes begin to exchange Cl for F on fluoride powders, which tests only an order. Over 14 cases, the path's highest point over the free reagent in r²SCAN+rVV10 put 16 of 22 like pairs (73%) in the measured order, where the mark was 75% and chance gives 50%. No other reagent or sort of surface was tested. Si(CH₃)₄, which doesn't react, lay above SiCl₄ on 5 of the 5 fluorides that have both values, where the mark was 5 of 6. No single step's measured barrier was found. RPBE has no dispersion term, so can put a state that dispersion binds, as it does a large adsorbed molecule, far too high. The methods' agreement is therefore also counted without it. A search with twice the effort and another seed led DFT to a highest saddle or a product over 0.1 eV lower in 8 of 28 repeated cases (by up to 1.19 eV), and to another sort of outcome in 3. On bare oxides alone, it found a lower one in 4 of 7. "], "members": [{"member": "β-ZrF₄(-111)", "note": "F* + SOCl₂ → Cl* + SOFCl. Its own record lists a doubt.", "r²SCAN+rVV10": -0.72, "HSE06-D3(BJ)": -0.77, "rev-vdW-DF2": -0.5, "RPBE": 0.48, "ωB97M-V": -0.83}, {"member": "β-ZrF₄(100)", "note": "F* + SOCl₂ → Cl* + SOFCl. Its own record lists a doubt.", "r²SCAN+rVV10": -1.08, "HSE06-D3(BJ)": -1.03, "rev-vdW-DF2": -0.77, "RPBE": 0.33, "ωB97M-V": -1.2}, {"member": "β-ZrF₄(100) with one added ZrF₄ unit", "note": "F* + SOCl₂ → Cl* + SOFCl. Its starting surface lies 0.1 eV above its lowest form. Its own record lists a doubt.", "r²SCAN+rVV10": -1.13, "HSE06-D3(BJ)": -1.08, "rev-vdW-DF2": -0.79, "RPBE": 0.35, "ωB97M-V": -1.24}], "agreement": {"margin": 0.03, "all methods but RPBE": {"on_each_member's_sign": {"agree": 3, "disagree": 0}, "on_each_pair's_order": {"agree": 2, "disagree": 0, "too_close_to_tell": 1}}, "all methods": {"on_each_member's_sign": {"agree": 0, "disagree": 3}, "on_each_pair's_order": {"agree": 2, "disagree": 0, "too_close_to_tell": 1}}, "HSE06-D3(BJ) against r²SCAN+rVV10": {"on_each_member's_sign": {"agree": 3, "disagree": 0}, "on_each_pair's_order": {"agree": 3, "disagree": 0}, "mean_difference": 0.0167, "mean_absolute_difference_as_percent_of_the_mean_size": 5.1, "mean_absolute_difference_in_changes_between_members_as_percent_of_their_mean_size": 24.4}, "rev-vdW-DF2 against r²SCAN+rVV10": {"on_each_member's_sign": {"agree": 3, "disagree": 0}, "on_each_pair's_order": {"agree": 2, "disagree": 0, "too_close_to_tell": 1}, "mean_difference": 0.29, "mean_absolute_difference_as_percent_of_the_mean_size": 29.7, "mean_absolute_difference_in_changes_between_members_as_percent_of_their_mean_size": 29.3}, "ωB97M-V against r²SCAN+rVV10": {"on_each_member's_sign": {"agree": 3, "disagree": 0}, "on_each_pair's_order": {"agree": 3, "disagree": 0}, "mean_difference": -0.113, "mean_absolute_difference_as_percent_of_the_mean_size": 11.6, "mean_absolute_difference_in_changes_between_members_as_percent_of_their_mean_size": 2.4}, "RPBE against r²SCAN+rVV10": {"on_each_member's_sign": {"agree": 0, "disagree": 3}, "on_each_pair's_order": {"agree": 2, "disagree": 0, "too_close_to_tell": 1}, "mean_difference": 1.36, "mean_absolute_difference_as_percent_of_the_mean_size": 139.6, "mean_absolute_difference_in_changes_between_members_as_percent_of_their_mean_size": 68.3}}}, {"quantity": "the reaction energy, in eV", "methods_and_checks": ["A model of a step in thermal atomic layer etching. Materials and reagents are varied systematically, so this pair needn't be a known or workable etch. A star marks what is bound to the surface. Each gas is the one written molecule, though some would condense or form dimers, as those of Al and Ga do strongly. Plane-wave PAW DFT on slabs in the DFT code, with no zero-point terms. A learned potential proposed the structures, r²SCAN+rVV10 converged them, and any other method is a single point on those. This sort missed our check against the temperatures at which chlorosilanes begin to exchange Cl for F on fluoride powders, which tests only an order. Over 14 cases, the path's highest point over the free reagent in r²SCAN+rVV10 put 16 of 22 like pairs (73%) in the measured order, where the mark was 75% and chance gives 50%. No other reagent or sort of surface was tested. Si(CH₃)₄, which doesn't react, lay above SiCl₄ on 5 of the 5 fluorides that have both values, where the mark was 5 of 6. No single step's measured barrier was found. RPBE has no dispersion term, so can put a state that dispersion binds, as it does a large adsorbed molecule, far too high. The methods' agreement is therefore also counted without it. A search with twice the effort and another seed led DFT to a highest saddle or a product over 0.1 eV lower in 8 of 28 repeated cases (by up to 1.19 eV), and to another sort of outcome in 3. On bare oxides alone, it found a lower one in 4 of 7. "], "members": [{"member": "β-ZrF₄(-111)", "note": "F* + SOCl₂ → Cl* + SOFCl. The surface after is in the lowest form that was found with the ligand on that atom, and not the path's own. Its own record lists a doubt.", "r²SCAN+rVV10": 0.22, "rev-vdW-DF2": 0.31, "RPBE": 0.37, "HSE06-D3(BJ)": 0.18, "ωB97M-V": 0.14}, {"member": "β-ZrF₄(100)", "note": "F* + SOCl₂ → Cl* + SOFCl. Its own record lists a doubt.", "r²SCAN+rVV10": 0.2, "HSE06-D3(BJ)": 0.16, "rev-vdW-DF2": 0.29, "RPBE": 0.4, "ωB97M-V": 0.11}, {"member": "β-ZrF₄(100) with one added ZrF₄ unit", "note": "F* + SOCl₂ → Cl* + SOFCl. The surfaces before and after are each in the lowest form that was found with the ligand on that atom, and not the path's own. Any moves count from a rebuilt surface, 0.06 eV below the prepared one in r²SCAN+rVV10, in which the Zr atom has 6 F as neighbours. r²SCAN+rVV10 chose those forms, and in rev-vdW-DF2, RPBE and HSE06-D3(BJ) the path's own starting surface is lower, and in rev-vdW-DF2, RPBE and HSE06-D3(BJ) the path's own product is lower. Its own record lists a doubt.", "r²SCAN+rVV10": 0.2, "rev-vdW-DF2": 0.29, "RPBE": 0.34, "HSE06-D3(BJ)": 0.16, "ωB97M-V": 0.12}], "agreement": {"margin": 0.03, "all methods but RPBE": {"on_each_member's_sign": {"agree": 3, "disagree": 0}, "on_each_pair's_order": {"agree": 0, "disagree": 0, "too_close_to_tell": 3}}, "all methods": {"on_each_member's_sign": {"agree": 3, "disagree": 0}, "on_each_pair's_order": {"agree": 0, "disagree": 0, "too_close_to_tell": 3}}, "rev-vdW-DF2 against r²SCAN+rVV10": {"on_each_member's_sign": {"agree": 3, "disagree": 0}, "on_each_pair's_order": {"agree": 0, "disagree": 0, "too_close_to_tell": 3}, "mean_difference": 0.09, "mean_absolute_difference_as_percent_of_the_mean_size": 43.5, "mean_absolute_difference_in_changes_between_members_as_percent_of_their_mean_size": null}, "HSE06-D3(BJ) against r²SCAN+rVV10": {"on_each_member's_sign": {"agree": 3, "disagree": 0}, "on_each_pair's_order": {"agree": 0, "disagree": 0, "too_close_to_tell": 3}, "mean_difference": -0.04, "mean_absolute_difference_as_percent_of_the_mean_size": 19.4, "mean_absolute_difference_in_changes_between_members_as_percent_of_their_mean_size": null}, "ωB97M-V against r²SCAN+rVV10": {"on_each_member's_sign": {"agree": 3, "disagree": 0}, "on_each_pair's_order": {"agree": 0, "disagree": 0, "too_close_to_tell": 3}, "mean_difference": -0.0833, "mean_absolute_difference_as_percent_of_the_mean_size": 40.3, "mean_absolute_difference_in_changes_between_members_as_percent_of_their_mean_size": null}, "RPBE against r²SCAN+rVV10": {"on_each_member's_sign": {"agree": 3, "disagree": 0}, "on_each_pair's_order": {"agree": 0, "disagree": 0, "too_close_to_tell": 3}, "mean_difference": 0.163, "mean_absolute_difference_as_percent_of_the_mean_size": 79.0, "mean_absolute_difference_in_changes_between_members_as_percent_of_their_mean_size": null}}}]}